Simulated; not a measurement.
{"formula": "K2CaZr(C2O4)4·8H2O", "space_group": "I-4", "property": "relaxed structure and formation energy", "method": {"name": "r²SCAN+rVV10", "program": "dft", "known_error": "On molecular and organic crystals with hydrogen in our tests, none with a Hubbard U, it put 14 formation energies 0.1 eV per atom below their measured enthalpies, and made volumes 5% too small, on average. Its competing phases and elements may have used one too. Put on one zero, their energies agreed within 0.13 meV per atom in nine of ten, but about one magnetic run in fifty ended in another state."}, "notes": ["The hull is built from a list of measured and predicted phases of these elements, in the same method. Most of those were relaxed by a learned potential and then loosely by DFT, which in a few left the potential's cell as it was.", "In our tests the cohesive energies of 22 transition metals missed by 0.4 eV per atom on average, and a compound carries its elements' errors in proportion.", "The formation energy leaves out zero-point energy, which matters with so much hydrogen.", "A label such as K1 counts that element's sites, in the structure's order.", "Our list of phases has no other structure of this formula, so none was compared.", "The gap in r²SCAN+rVV10 is typically 20 to 30% too narrow, by our tests."], "values": {"formation_energy_eV_per_atom": -1.48, "energy_above_hull_meV_per_atom": 35, "cohesive_energy_eV_per_atom": 4.89, "band_gap_eV": 3.6, "gap_is_direct": false, "least_direct_gap_eV": 3.62, "density_g_per_cm3": 2.12, "volume_Å3_per_atom": 10.62, "magnetic_order": "none", "dimensions_of_bonding": 3, "is_polar": false, "nearest_neighbours_Å": {"H–O": 0.97, "C–O": 1.23, "Zr–O": 2.19, "Ca–O": 2.39, "K–O": 2.7}, "neighbours": {"K1 and K2": "8 O at 2.70 to 2.91 Å", "Ca": "8 O (4 at 2.39 and 4 at 2.47 Å) [distorted CaO₈ triangular dodecahedron]", "Zr": "8 O (4 at 2.19 and 4 at 2.23 Å) [ZrO₈ triangular dodecahedron]", "H1, H2, H3 and H4": "1 O at 0.97 to 0.98 Å, facing 1 O at 1.82 to 1.91 Å (O–H···O 153 to 171°)", "C1 and C2": "2 O at 1.23 to 1.28 Å (127° apart) and 1 C at 1.53 Å", "O1": "1 C at 1.24 Å and 1 Ca at 2.39 Å", "O2": "1 C at 1.28 Å and 1 Zr at 2.19 Å (C–O–Zr 121°)", "O3": "1 C at 1.27 Å, 1 Zr at 2.23 Å (C–O–Zr 120°) and 1 K at 2.78 Å", "O4": "1 C at 1.23 Å, 1 Ca at 2.47 Å and 1 K at 2.70 Å", "O5 and O6": "2 H at 0.97 to 0.98 Å (106° apart) and 1 K at 2.87 to 2.91 Å"}, "lowest_mixture_of_other_formulas": [{"formula": "CaCO3·6H2O", "space_group": "C2/c", "share_of_atoms": 0.442, "formation_energy_eV_per_atom": -1.38, "structure_is_from": "the Materials Project"}, {"formula": "KHCO3", "space_group": "P-1", "share_of_atoms": 0.231, "formation_energy_eV_per_atom": -1.664, "structure_is_from": "the Materials Project"}, {"formula": "CO2", "space_group": "Pa-3", "share_of_atoms": 0.173, "formation_energy_eV_per_atom": -1.384, "structure_is_from": "the Materials Project"}, {"formula": "H2O", "space_group": "R-3", "share_of_atoms": 0.058, "formation_energy_eV_per_atom": -1.067, "structure_is_from": "the Materials Project"}, {"formula": "ZrO2", "space_group": "P2_1/c", "share_of_atoms": 0.058, "formation_energy_eV_per_atom": -3.802, "structure_is_from": "the Materials Project"}, {"formula": "C", "share_of_atoms": 0.038}], "energy_above_that_mixture_meV_per_atom": 35}, "structure": {"cell": {"a": 11.294, "c": 8.66}, "sites": [["K", "2a", 0, 0, 0], ["K", "2c", 0, 0.5, 0.25], ["Ca", "2b", 0, 0, 0.5], ["Zr", "2d", 0, 0.5, 0.75], ["H", "8g", 0.0911, 0.2459, 0.2624], ["H", "8g", 0.0917, 0.7413, 0.9906], ["H", "8g", 0.1684, 0.7499, 0.1394], ["H", "8g", 0.1678, 0.2509, 0.1123], ["C", "8g", 0.0015, 0.2782, 0.5465], ["C", "8g", 0.0072, 0.7685, 0.7122], ["O", "8g", 0.0035, 0.2062, 0.4386], ["O", "8g", 0.005, 0.687, 0.8154], ["O", "8g", 0.0066, 0.3899, 0.5367], ["O", "8g", 0.016, 0.8755, 0.7341], ["O", "8g", 0.1469, 0.2951, 0.2057], ["O", "8g", 0.1478, 0.792, 0.044]], "relaxed_in": "r²SCAN+rVV10", "before_relaxation": {"source": "a measured one from the Crystallography Open Database", "space_group": "I-4", "cell": {"a": 11.342, "c": 8.92}, "sites": [["K", "2a", 0, 0, 0], ["K", "2c", 0, 0.5, 0.25], ["Ca", "2b", 0, 0, 0.5], ["Zr", "2d", 0, 0.5, 0.75], ["H", "8g", 0.1095, 0.2353, 0.2472], ["H", "8g", 0.1122, 0.7346, 0.9943], ["H", "8g", 0.1474, 0.7758, 0.1338], ["H", "8g", 0.1529, 0.2824, 0.1146], ["C", "8g", 0.0019, 0.2799, 0.5505], ["C", "8g", 0.0048, 0.7666, 0.7124], ["O", "8g", 0.004, 0.2077, 0.4465], ["O", "8g", 0.0037, 0.6855, 0.8118], ["O", "8g", 0.0048, 0.3908, 0.5416], ["O", "8g", 0.0109, 0.8736, 0.7321], ["O", "8g", 0.1433, 0.2946, 0.2079], ["O", "8g", 0.1431, 0.7921, 0.041]]}}, "measured": ["Measured at 295 K: a = 11.342 Å and c = 8.920 Å (Yang et al., Acta Crystallographica E, 2006; COD 2210622). The relaxed volume is 3.7% smaller. In the measured cell, the relaxed fractional coordinates put every atom but H within 0.08 Å of its measured place, and every H within 0.40 Å. A measured place of H is often rough, above all where it was found with X-rays, which hardly see H and put it too near the atom that it is bonded to."], "notes_on_the_results": {"notes": ["DFT reaches this structure both by itself and after a learned potential has taken the relaxation's first steps. No distortion of lower symmetry was looked for, except any that an order of spins or orbitals brings, so the crystal may be unstable against one.", "The formation energy is relative to bcc K, fcc Ca, ω-Zr (lower in r²SCAN+rVV10 than its usual form), H₂ molecules, graphite and O₂ molecules.", "The relaxed crystal is itself among the listed phases, one from the Materials Project, and the Materials Project or the COD lists a sample in its space group.", "No moments survive from a start with parallel spins.", "The band gap is indirect, from the zone-boundary point k = (0.5, 0, 0.5) to Γ. The least direct gap lies at Γ. Here k is in the reciprocal axes of the conventional cell."]}, "run_times": {"relaxation_and_ground_state": ["The learned potential PET-MAD, first guess at the structure, which DFT may not use (52 atoms): 26 s on 4 vCPUs (Intel Xeon).", "r²SCAN+rVV10 single point, 3 runs (52 atoms): from 15 s to 27 s (both of those: 3×3×3 k-mesh, spin-polarised) on 16 vCPUs (AMD EPYC), summing to 64 s.", "r²SCAN+rVV10 relaxation, 2 runs (52 atoms, 3×3×3 k-mesh): 22 s (7 steps) and 28 s (8 steps) on 16 vCPUs (AMD EPYC).", "r²SCAN+rVV10 single point with band energies, 2 runs (52 atoms, 3×3×3 k-mesh): 22 s (bands at 27 k-points) and 26 s (bands at 26 k-points) on 16 vCPUs (AMD EPYC).", "Together these used 45 vCPU-minutes."]}}